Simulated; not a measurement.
{"formula": "Co2Zn3Ga7", "space_group": "C2/c", "property": "Bader charges", "method": {"name": "r²SCAN, with Bader's analysis of the density", "program": "our DFT code", "known_error": "In our tests on over 100 crystals, our DFT code's and VASP's mean charges of an element differed by 0.01 e in the median, and by about 0.3 e at most, in perchlorates, where our DFT code's match a calculation with all the electrons."}, "notes": ["Sites are numbered by element in the order of the structure's list, and are given only where an element's atoms differ by 0.05 e or more.", "A Bader charge is not an oxidation state: in a salt it's usually smaller, and in an alloy it also counts how the atoms share the space.", "Our own script averages the atoms' charges, and gives any maximum of the density on a bond between two like atoms of a non-metal or metalloid to those atoms.", "Electrons between the atoms, as in an electride, count as an atom's unless the density has a maximum there.", "The remaining notes are on the crystal's structure and ground state.", "r²SCAN puts the magnetic metals Cr, Fe and Co too low in energy beside many of their compounds, so one that has been made can seem unstable, most of all where that element is among its competing phases."], "values": {"mean_charges_e": {"Co": -0.55, "Zn": 0.2, "Ga": 0.07}, "charges_of_unlike_sites_e": {"Zn1": 0.13, "Zn2": 0.23, "Ga1": 0.18, "Ga2": 0.1, "Ga3": 0.08, "Ga4": -0.02}, "mean_basin_volumes_Å3": {"Co": 12.9, "Zn": 15.4, "Ga": 16.9}}, "structure": {"cell": {"a": 8.8, "b": 9.003, "c": 9.621, "beta": 90.98}, "sites": [["Co", "8f", 0.2452, 0.2387, 0.3512], ["Zn", "4e", 0, 0.7631, 0.25], ["Zn", "8f", 0.2473, 0.0277, 0.777], ["Ga", "4e", 0, 0.2553, 0.25], ["Ga", "8f", 0.0698, 0.1175, 0.5054], ["Ga", "8f", 0.119, 0.4304, 0.4909], ["Ga", "8f", 0.2435, 0.3095, 0.8902]], "relaxed_in": "r²SCAN", "starting_structure": "a guess, made by putting other elements into another crystal's structure, and relaxing or resizing it with learned potentials"}, "ground_state": {"method": "r²SCAN", "program": "our DFT code", "energy_above_hull_meV_per_atom": 38, "magnetic_order": "none"}, "run_times": {"this_property": ["Our DFT code, r²SCAN single point with Bader charges (24 atoms, 256 k-points): 46 s on 16 vCPUs (AMD EPYC)."]}}